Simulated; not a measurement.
{"material": "amorphous Zr₀.₉Er₀.₁O₁.₉₅ on 4H-SiC", "family": "amorphous insulators on GaN and silicon carbide", "design": {"channel": "4H-SiC", "host": "Zr", "guest": "Er", "share": 0.1, "nitrogen": 0}, "what": "one cell of amorphous Zr₀.₉Er₀.₁O₁.₉₅", "formula": "Er4Zr31O68", "method": "Quenched from the melt with the learned potential PET-MAD, which also gave the vibrations, and relaxed with its cell in r²SCAN (our DFT code). The gap with vibrations is from one snapshot, so its difference from the gap at rest is noisy. A gap is at Γ. It passes over one filled level for every 20 anions, and up to as many empty ones that are spread over fewer than ten atoms. The optical permittivity is from r²SCAN in VASP.", "check_against_measurements": {"summary": "Barriers for holes were compared with 18 photoemission values from three groups, mostly of simple oxides on GaN. A change of insulator within one group's values was 0.63 eV off, against 1.03 eV for predicting no change, but among the metal oxides alone it was hardly better than predicting no change. Barriers for electrons failed the same check (1.6 eV off, no better than no change), and oxynitrides, the interface's own dipole and the other properties are unchecked.", "properties": {"barrier for holes": {"bar": "missed, with an error in a change of 0.63 eV, where 0.5 was allowed and predicting no change gives 1.03", "least_change_taken_as_resolved": "0.65 eV"}}, "failed": {"barrier for electrons": "an error in a change of 1.63 eV, against a bar of 0.50 and 1.60 for predicting no change"}}, "known_limit": "Against 12 measured cases on GaN and SiC, ten of this method's conduction edges were within about 0.8 eV, as often high as low. MgO's was about 3 eV too low, and that of an oxide of Al and Ti 1.5 eV too high. So a change in the barrier for electrons between insulators was no better than predicting none. Where our DFT code holds a lanthanide's 4f shell in the core, it uses pslibrary's PAW files with an added f projector. That projector was set by agreement with VASP, so a repeat in VASP isn't wholly independent.", "caveats": ["The learned potential treated Er as Y. DFT has Er with its 4f shell in the core, so the edges leave out any 4f levels.", "By our own rule, a cell is partly crystallised if its cations' strongest Bragg peak is over half a perfect crystal's. Glassy ones have 0.15 to 0.4 of it, and some lie between.", "The hybrid's gaps of these glasses can miss those of real films by about 2 eV either way. Silica's is 9.9 eV against a measured 8.9 (Afanas'ev and Stesmans, 2000), and MgO's barriers on GaN are 2.3 eV for holes and 0.1 for electrons, against a measured 1.2 and 2.8 (Supardan and colleagues, 2019)."], "quench_ps": 13.8, "partly_crystallised": false, "density_g_cm3": 5.535, "optical_permittivity_zz": 4.29, "gap_ev": {"r2scan": 4.264, "hse06": 5.343, "dielectric_dependent_pbe0": 5.947, "dielectric_dependent_pbe0_with_vibrations": 5.675}, "cations": {"Er": {"anions_around": 6.75, "median_bond_angstrom": 2.274}, "Zr": {"anions_around": 6.419, "median_bond_angstrom": 2.121}}, "largest_force_left_ev_angstrom": 0.019, "structure_from_learned_potential": {"lattice_angstrom": [[11.194, 0.0, 0.0], [0.0, 11.194, 0.0], [0.0, 0.0, 11.194]], "sites_fractional": [["Er", 0.305, 0.9106, 0.5509], ["O", 0.9048, 0.1238, 0.8409], ["Zr", 0.1012, 0.5376, 0.9243], ["Zr", 0.3489, 0.872, 0.2451], ["Zr", 0.6154, 0.8521, 0.7511], ["Zr", 0.5403, 0.3232, 0.3119], ["O", 0.8786, 0.8429, 0.0686], ["O", 0.611, 0.6291, 0.5019], ["O", 0.4834, 0.2656, 0.1367], ["O", 0.0002, 0.0418, 0.0383], ["O", 0.2525, 0.6356, 0.926], ["O", 0.4693, 0.0062, 0.5251], ["Zr", 0.782, 0.2178, 0.3742], ["O", 0.6988, 0.1821, 0.5575], ["Zr", 0.8377, 0.1988, 0.6807], ["O", 0.4323, 0.9123, 0.768], ["O", 0.3731, 0.2617, 0.3462], ["Zr", 0.784, 0.3273, 0.0471], ["O", 0.7289, 0.7353, 0.2546], ["Zr", 0.9382, 0.4819, 0.6834], ["Er", 0.2291, 0.1392, 0.277], ["Zr", 0.2982, 0.4105, 0.4232], ["O", 0.1721, 0.3455, 0.8935], ["O", 0.1615, 0.8937, 0.8906], ["O", 0.0862, 0.1241, 0.4055], ["O", 0.8111, 0.5415, 0.5603], ["Zr", 0.4683, 0.6247, 0.3822], ["O", 0.605, 0.1455, 0.3394], ["O", 0.9309, 0.3184, 0.3248], ["O", 0.909, 0.1866, 0.5096], ["O", 0.9076, 0.8121, 0.435], ["Zr", 0.0373, 0.9833, 0.7646], ["O", 0.7464, 0.713, 0.754], ["O", 0.684, 0.8591, 0.5776], ["Zr", 0.0253, 0.4291, 0.2102], ["Zr", 0.0906, 0.8785, 0.069], ["O", 0.6241, 0.0416, 0.7217], ["O", 0.0084, 0.8917, 0.25], ["O", 0.6935, 0.3634, 0.4216], ["Zr", 0.0664, 0.7392, 0.3335], ["Zr", 0.6309, 0.0252, 0.51], ["O", 0.8944, 0.0082, 0.6394], ["Zr", 0.4669, 0.0926, 0.7957], ["O", 0.1134, 0.9648, 0.6042], ["O", 0.2223, 0.3086, 0.5592], ["Zr", 0.8613, 0.7198, 0.9158], ["O", 0.561, 0.4871, 0.733], ["O", 0.5099, 0.7281, 0.8624], ["O", 0.4978, 0.0571, 0.9709], ["O", 0.4717, 0.7049, 0.2025], ["Zr", 0.3215, 0.6211, 0.1124], ["Zr", 0.2368, 0.2539, 0.7333], ["O", 0.9164, 0.8798, 0.8497], ["O", 0.2039, 0.217, 0.0944], ["O", 0.362, 0.8026, 0.0404], ["O", 0.9685, 0.3271, 0.0451], ["O", 0.2192, 0.9738, 0.1449], ["Zr", 0.5832, 0.1157, 0.1237], ["O", 0.1723, 0.4877, 0.0943], ["O", 0.6687, 0.4475, 0.9999], ["O", 0.973, 0.6806, 0.6468], ["Zr", 0.3139, 0.7956, 0.8594], ["Zr", 0.5693, 0.557, 0.8901], ["O", 0.1523, 0.3513, 0.3251], ["O", 0.1981, 0.7443, 0.2001], ["O", 0.3994, 0.7843, 0.4088], ["O", 0.5794, 0.4993, 0.257], ["O", 0.7806, 0.3682, 0.7006], ["O", 0.3077, 0.5705, 0.5101], ["Zr", 0.9769, 0.0009, 0.4803], ["O", 0.3232, 0.1075, 0.6852], ["Zr", 0.0478, 0.3022, 0.479], ["Er", 0.5587, 0.8343, 0.0509], ["O", 0.4929, 0.966, 0.1907], ["Zr", 0.8243, 0.0059, 0.9691], ["O", 0.6896, 0.8959, 0.908], ["Zr", 0.6418, 0.4648, 0.5703], ["O", 0.6945, 0.6733, 0.0065], ["O", 0.8078, 0.021, 0.3768], ["O", 0.7234, 0.9884, 0.1359], ["Zr", 0.8126, 0.7196, 0.573], ["O", 0.8464, 0.4808, 0.1553], ["O", 0.0114, 0.5816, 0.2906], ["Zr", 0.7032, 0.5801, 0.1666], ["O", 0.4339, 0.5144, 0.0052], ["O", 0.0513, 0.4824, 0.5254], ["O", 0.3924, 0.264, 0.8371], ["O", 0.4826, 0.4296, 0.4617], ["O", 0.2803, 0.978, 0.3685], ["O", 0.1237, 0.5214, 0.7454], ["O", 0.2616, 0.7524, 0.6924], ["Er", 0.3424, 0.3354, 0.0143], ["O", 0.7216, 0.1659, 0.9868], ["O", 0.7169, 0.2647, 0.1971], ["Zr", 0.8239, 0.883, 0.2473], ["O", 0.0304, 0.6963, 0.9924], ["O", 0.1568, 0.7639, 0.4756], ["O", 0.3383, 0.5251, 0.276], ["Zr", 0.0773, 0.2005, 0.9759], ["O", 0.134, 0.129, 0.8178], ["O", 0.0027, 0.3014, 0.6732], ["Zr", 0.1635, 0.6303, 0.6021], ["O", 0.9174, 0.5428, 0.8627]]}, "structure_after_r2scan": {"lattice_angstrom": [[11.311, -0.239, -0.109], [-0.239, 11.114, -0.119], [-0.109, -0.119, 10.948]], "sites_fractional": [["Er", 0.3058, 0.904, 0.5424], ["O", 0.8764, 0.1886, 0.8887], ["Zr", 0.0897, 0.5533, 0.9388], ["Zr", 0.3412, 0.8904, 0.2338], ["Zr", 0.6095, 0.8379, 0.7445], ["Zr", 0.53, 0.3225, 0.3216], ["O", 0.8805, 0.8434, 0.0711], ["O", 0.6309, 0.6381, 0.4995], ["O", 0.4828, 0.2476, 0.1429], ["O", 0.9911, 0.0563, 0.0511], ["O", 0.2515, 0.645, 0.9268], ["O", 0.4576, 0.0538, 0.5625], ["Zr", 0.7859, 0.2201, 0.3769], ["O", 0.7141, 0.1663, 0.5651], ["Zr", 0.8537, 0.2017, 0.6929], ["O", 0.4313, 0.8582, 0.6978], ["O", 0.3647, 0.2776, 0.3604], ["Zr", 0.7896, 0.3148, 0.0251], ["O", 0.7319, 0.7232, 0.2636], ["Zr", 0.9294, 0.491, 0.6899], ["Er", 0.227, 0.1517, 0.2813], ["Zr", 0.3042, 0.4371, 0.4422], ["O", 0.1904, 0.3282, 0.8841], ["O", 0.1818, 0.9104, 0.9131], ["O", 0.0852, 0.1387, 0.4014], ["O", 0.8158, 0.5415, 0.5512], ["Zr", 0.5057, 0.6408, 0.3554], ["O", 0.6019, 0.1443, 0.3409], ["O", 0.9299, 0.3339, 0.3352], ["O", 0.9129, 0.1948, 0.5107], ["O", 0.9092, 0.8178, 0.4343], ["Zr", 0.0833, 0.9429, 0.7457], ["O", 0.7413, 0.7105, 0.7407], ["O", 0.6808, 0.8623, 0.5656], ["Zr", 0.0212, 0.4416, 0.216], ["Zr", 0.0809, 0.8912, 0.0674], ["O", 0.6233, 0.0223, 0.722], ["O", 0.0133, 0.9039, 0.2582], ["O", 0.6823, 0.3514, 0.4334], ["Zr", 0.0745, 0.7511, 0.3402], ["Zr", 0.6192, 0.026, 0.5172], ["O", 0.9238, 0.0233, 0.6551], ["Zr", 0.4511, 0.0604, 0.7587], ["O", 0.1102, 0.9399, 0.5584], ["O", 0.2226, 0.305, 0.567], ["Zr", 0.8579, 0.7322, 0.9014], ["O", 0.5609, 0.4809, 0.7331], ["O", 0.5073, 0.7186, 0.8695], ["O", 0.4605, 0.956, 0.9061], ["O", 0.5127, 0.6769, 0.1684], ["Zr", 0.3253, 0.6197, 0.1077], ["Zr", 0.2247, 0.2279, 0.7323], ["O", 0.939, 0.8986, 0.857], ["O", 0.2006, 0.2301, 0.0988], ["O", 0.3677, 0.7956, 0.0555], ["O", 0.9815, 0.3544, 0.0369], ["O", 0.2192, 0.9918, 0.1479], ["Zr", 0.5998, 0.1128, 0.1466], ["O", 0.1674, 0.5082, 0.1048], ["O", 0.6617, 0.4267, 0.9943], ["O", 0.9634, 0.6943, 0.6601], ["Zr", 0.3272, 0.8091, 0.8649], ["Zr", 0.5619, 0.5458, 0.8962], ["O", 0.1538, 0.3799, 0.3358], ["O", 0.1967, 0.7577, 0.2011], ["O", 0.4285, 0.7977, 0.3841], ["O", 0.5878, 0.482, 0.2516], ["O", 0.7806, 0.3686, 0.6981], ["O", 0.3019, 0.5546, 0.5807], ["Zr", 0.9731, 0.0143, 0.4775], ["O", 0.2724, 0.0466, 0.7023], ["Zr", 0.0514, 0.3156, 0.4843], ["Er", 0.5659, 0.8279, 0.0447], ["O", 0.4943, 0.9663, 0.172], ["Zr", 0.821, 0.0119, 0.973], ["O", 0.7076, 0.8801, 0.9024], ["Zr", 0.6474, 0.4697, 0.5737], ["O", 0.7004, 0.662, 0.9949], ["O", 0.8066, 0.0243, 0.3699], ["O", 0.7205, 0.9718, 0.1337], ["Zr", 0.8066, 0.7229, 0.5607], ["O", 0.8405, 0.4672, 0.1497], ["O", 0.9972, 0.6038, 0.2799], ["Zr", 0.7069, 0.5714, 0.1569], ["O", 0.4193, 0.4938, 0.0003], ["O", 0.0487, 0.4975, 0.5319], ["O", 0.3904, 0.224, 0.8238], ["O", 0.4876, 0.4555, 0.4611], ["O", 0.2961, 0.9966, 0.3712], ["O", 0.1063, 0.5254, 0.7617], ["O", 0.205, 0.7934, 0.7154], ["Er", 0.352, 0.3086, 0.0035], ["O", 0.6847, 0.1468, 0.986], ["O", 0.7495, 0.2396, 0.189], ["Zr", 0.8291, 0.8758, 0.2505], ["O", 0.0305, 0.714, 0.9855], ["O", 0.1913, 0.7376, 0.4693], ["O", 0.346, 0.5561, 0.2962], ["Zr", 0.0683, 0.2101, 0.9738], ["O", 0.0946, 0.1213, 0.8096], ["O", 0.003, 0.3134, 0.6811], ["Zr", 0.1562, 0.6343, 0.6216], ["O", 0.9043, 0.5504, 0.8695]]}, "run_times": ["r²SCAN and HSE06 on the channel's crystal in our DFT code (8 atoms): 8 s on 16 vCPUs (Intel Xeon).", "melt, quench and vibrations of the glass with PET-MAD, 6 runs (103 atoms): 2,285 to 2,476 s each on 4 vCPUs (AMD EPYC).", "r²SCAN relaxation of the glass in our DFT code, 6 runs (103 atoms): 302 to 1,000 s each on 16 vCPUs (AMD EPYC, Intel Xeon).", "levels of the glass in our DFT code, once with HSE06 and twice with dielectric-dependent PBE0, 6 runs (103 atoms): 288 to 442 s each on 16 vCPUs (AMD EPYC, Intel Xeon).", "melt and quench of the insulator on the channel with PET-MAD, 10 runs (283 atoms): 792 to 1,653 s each on 16 vCPUs (AMD EPYC, Intel Xeon).", "r²SCAN relaxation of the stack in our DFT code, 10 runs (379 atoms): 238 to 551 s each on 16 vCPUs (AMD EPYC)."]}